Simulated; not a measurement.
{"series": "on AlN(10-10), with one NH₂ on each top Al and one H on each top N: first a precursor of Al binds at N–H and loses Me as CH₄; and in this step the radical N takes a hydrogen from the grafted group's Me", "what_changes": "the rest of the precursor", "about": "These values are gathered from the members' own records, and the series may have further members that aren't given here. A pair of members is compared in the methods that have both. The methods disagree on it if two put it in opposite orders, each by more than any stated margin, and it's otherwise too close to tell if one is within that margin. Signs are counted likewise. A percentage is null where the mean size is within the margin. Agreement between methods doesn't show that they're right.", "quantities": [{"quantity": "the barrier from the lowest earlier minimum on the surface to the saddle, in eV", "methods_and_checks": ["Plane-wave PAW DFT on slabs in VASP 6.6.1, with no zero-point terms. A learned potential proposed the structures, r²SCAN+rVV10 converged them, and any other method is a single point on those. This sort of step hasn't been checked against measurements. Where 17 of our saddles' energies from the gas were set against experiments, mostly for small molecules on silicon and metals, r²SCAN+rVV10 was off by 0.38 eV on average (70% of their mean size), and too low in 16. On the same structures the error was 0.30 eV (55%) in rev-vdW-DF2, 0.28 eV (51%) in RPBE. These checks, and any counts of repeated searches, are from calculations in our DFT code, another code. On our DFT code's structures for 81 cases, VASP's barriers and energies differed from that code's by a mean 0.016 eV in r²SCAN+rVV10 (1.4% of their mean size), by 0.009 eV or less in HSE06-D3(BJ) and RPBE (under 1%), and by 0.031 eV in rev-vdW-DF2 (3%). In the 38 quickest of 64 cases that were repeated whole, r²SCAN+rVV10's values differed by a median 0.013 eV (1%). But three of those searches ended with another path or site, and had values up to fourfold, or 1.5 eV, apart. RPBE has no dispersion term, so can put a state that dispersion binds, as it does a large adsorbed molecule, far too high. The methods' agreement is therefore also counted without it."], "members": [{"member": "AlMe₂(OiPr) monomer", "note": "Its radical was aimed by rule, with no wider search.", "r²SCAN+rVV10": 0.76, "HSE06-D3(BJ)": 0.8, "rev-vdW-DF2": 0.72, "RPBE": 0.62}, {"member": "AlMe₂Cl monomer", "note": "No path was found."}, {"member": "AlMe₃ monomer", "note": "Its radical was aimed by rule, with no wider search.", "r²SCAN+rVV10": 0.68, "HSE06-D3(BJ)": 0.75, "rev-vdW-DF2": 0.61, "RPBE": 0.61}], "agreement": {"margin": 0.03, "all methods but RPBE": {"on_each_member's_sign": {"agree": 2, "disagree": 0}, "on_each_pair's_order": {"agree": 1, "disagree": 0}}, "all methods": {"on_each_member's_sign": {"agree": 2, "disagree": 0}, "on_each_pair's_order": {"agree": 0, "disagree": 0, "too_close_to_tell": 1}}, "HSE06-D3(BJ) against r²SCAN+rVV10": {"on_each_member's_sign": {"agree": 2, "disagree": 0}, "on_each_pair's_order": {"agree": 1, "disagree": 0}, "mean_difference": 0.055, "mean_absolute_difference_as_percent_of_the_mean_size": 7.6, "mean_absolute_difference_in_changes_between_members_as_percent_of_their_mean_size": 37.5}, "rev-vdW-DF2 against r²SCAN+rVV10": {"on_each_member's_sign": {"agree": 2, "disagree": 0}, "on_each_pair's_order": {"agree": 1, "disagree": 0}, "mean_difference": -0.055, "mean_absolute_difference_as_percent_of_the_mean_size": 7.6, "mean_absolute_difference_in_changes_between_members_as_percent_of_their_mean_size": 37.5}, "RPBE against r²SCAN+rVV10": {"on_each_member's_sign": {"agree": 2, "disagree": 0}, "on_each_pair's_order": {"agree": 0, "disagree": 0, "too_close_to_tell": 1}, "mean_difference": -0.105, "mean_absolute_difference_as_percent_of_the_mean_size": 14.6, "mean_absolute_difference_in_changes_between_members_as_percent_of_their_mean_size": 87.5}}}, {"quantity": "the largest rise on the whole way from the reactants to the products, any desorption included, in eV", "methods_and_checks": ["Plane-wave PAW DFT on slabs in VASP 6.6.1, with no zero-point terms. A learned potential proposed the structures, r²SCAN+rVV10 converged them, and any other method is a single point on those. This sort of step hasn't been checked against measurements. Where 17 of our saddles' energies from the gas were set against experiments, mostly for small molecules on silicon and metals, r²SCAN+rVV10 was off by 0.38 eV on average (70% of their mean size), and too low in 16. On the same structures the error was 0.30 eV (55%) in rev-vdW-DF2, 0.28 eV (51%) in RPBE. These checks, and any counts of repeated searches, are from calculations in our DFT code, another code. On our DFT code's structures for 81 cases, VASP's barriers and energies differed from that code's by a mean 0.016 eV in r²SCAN+rVV10 (1.4% of their mean size), by 0.009 eV or less in HSE06-D3(BJ) and RPBE (under 1%), and by 0.031 eV in rev-vdW-DF2 (3%). In the 38 quickest of 64 cases that were repeated whole, r²SCAN+rVV10's values differed by a median 0.013 eV (1%). But three of those searches ended with another path or site, and had values up to fourfold, or 1.5 eV, apart. RPBE has no dispersion term, so can put a state that dispersion binds, as it does a large adsorbed molecule, far too high. The methods' agreement is therefore also counted without it."], "members": [{"member": "AlMe₂(OiPr) monomer", "note": "Its radical was aimed by rule, with no wider search.", "r²SCAN+rVV10": 0.87, "HSE06-D3(BJ)": 0.82, "rev-vdW-DF2": 0.92, "RPBE": 0.66}, {"member": "AlMe₂Cl monomer", "note": "No path was found."}, {"member": "AlMe₃ monomer", "note": "Its radical was aimed by rule, with no wider search.", "r²SCAN+rVV10": 0.74, "HSE06-D3(BJ)": 0.75, "rev-vdW-DF2": 0.75, "RPBE": 0.63}], "agreement": {"margin": 0.03, "all methods but RPBE": {"on_each_member's_sign": {"agree": 2, "disagree": 0}, "on_each_pair's_order": {"agree": 1, "disagree": 0}}, "all methods": {"on_each_member's_sign": {"agree": 2, "disagree": 0}, "on_each_pair's_order": {"agree": 0, "disagree": 0, "too_close_to_tell": 1}}, "HSE06-D3(BJ) against r²SCAN+rVV10": {"on_each_member's_sign": {"agree": 2, "disagree": 0}, "on_each_pair's_order": {"agree": 1, "disagree": 0}, "mean_difference": -0.02, "mean_absolute_difference_as_percent_of_the_mean_size": 3.7, "mean_absolute_difference_in_changes_between_members_as_percent_of_their_mean_size": 46.2}, "rev-vdW-DF2 against r²SCAN+rVV10": {"on_each_member's_sign": {"agree": 2, "disagree": 0}, "on_each_pair's_order": {"agree": 1, "disagree": 0}, "mean_difference": 0.03, "mean_absolute_difference_as_percent_of_the_mean_size": 3.7, "mean_absolute_difference_in_changes_between_members_as_percent_of_their_mean_size": 30.8}, "RPBE against r²SCAN+rVV10": {"on_each_member's_sign": {"agree": 2, "disagree": 0}, "on_each_pair's_order": {"agree": 0, "disagree": 0, "too_close_to_tell": 1}, "mean_difference": -0.16, "mean_absolute_difference_as_percent_of_the_mean_size": 19.9, "mean_absolute_difference_in_changes_between_members_as_percent_of_their_mean_size": 76.9}}}, {"quantity": "the saddle's energy from the gas, in eV", "methods_and_checks": ["Plane-wave PAW DFT on slabs in VASP 6.6.1, with no zero-point terms. A learned potential proposed the structures, r²SCAN+rVV10 converged them, and any other method is a single point on those. This sort of step hasn't been checked against measurements. Where 17 of our saddles' energies from the gas were set against experiments, mostly for small molecules on silicon and metals, r²SCAN+rVV10 was off by 0.38 eV on average (70% of their mean size), and too low in 16. On the same structures the error was 0.30 eV (55%) in rev-vdW-DF2, 0.28 eV (51%) in RPBE. These checks, and any counts of repeated searches, are from calculations in our DFT code, another code. On our DFT code's structures for 81 cases, VASP's barriers and energies differed from that code's by a mean 0.016 eV in r²SCAN+rVV10 (1.4% of their mean size), by 0.009 eV or less in HSE06-D3(BJ) and RPBE (under 1%), and by 0.031 eV in rev-vdW-DF2 (3%). In the 38 quickest of 64 cases that were repeated whole, r²SCAN+rVV10's values differed by a median 0.013 eV (1%). But three of those searches ended with another path or site, and had values up to fourfold, or 1.5 eV, apart. RPBE has no dispersion term, so can put a state that dispersion binds, as it does a large adsorbed molecule, far too high. The methods' agreement is therefore also counted without it."], "members": [{"member": "AlMe₂(OiPr) monomer", "note": "Its radical was aimed by rule, with no wider search.", "r²SCAN+rVV10": 0.57, "HSE06-D3(BJ)": 0.67, "rev-vdW-DF2": 0.47, "RPBE": 0.66}, {"member": "AlMe₂Cl monomer", "note": "No path was found."}, {"member": "AlMe₃ monomer", "note": "Its radical was aimed by rule, with no wider search.", "r²SCAN+rVV10": 0.58, "HSE06-D3(BJ)": 0.67, "rev-vdW-DF2": 0.49, "RPBE": 0.63}], "agreement": {"margin": 0.03, "all methods but RPBE": {"on_each_member's_sign": {"agree": 2, "disagree": 0}, "on_each_pair's_order": {"agree": 0, "disagree": 0, "too_close_to_tell": 1}}, "all methods": {"on_each_member's_sign": {"agree": 2, "disagree": 0}, "on_each_pair's_order": {"agree": 0, "disagree": 0, "too_close_to_tell": 1}}, "HSE06-D3(BJ) against r²SCAN+rVV10": {"on_each_member's_sign": {"agree": 2, "disagree": 0}, "on_each_pair's_order": {"agree": 0, "disagree": 0, "too_close_to_tell": 1}, "mean_difference": 0.095, "mean_absolute_difference_as_percent_of_the_mean_size": 16.5, "mean_absolute_difference_in_changes_between_members_as_percent_of_their_mean_size": null}, "rev-vdW-DF2 against r²SCAN+rVV10": {"on_each_member's_sign": {"agree": 2, "disagree": 0}, "on_each_pair's_order": {"agree": 0, "disagree": 0, "too_close_to_tell": 1}, "mean_difference": -0.095, "mean_absolute_difference_as_percent_of_the_mean_size": 16.5, "mean_absolute_difference_in_changes_between_members_as_percent_of_their_mean_size": null}, "RPBE against r²SCAN+rVV10": {"on_each_member's_sign": {"agree": 2, "disagree": 0}, "on_each_pair's_order": {"agree": 0, "disagree": 0, "too_close_to_tell": 1}, "mean_difference": 0.07, "mean_absolute_difference_as_percent_of_the_mean_size": 12.2, "mean_absolute_difference_in_changes_between_members_as_percent_of_their_mean_size": null}}}, {"quantity": "the adsorption energy, in eV", "methods_and_checks": ["Plane-wave PAW DFT on slabs in VASP 6.6.1, with no zero-point terms. A learned potential proposed the structures, r²SCAN+rVV10 converged them, and any other method is a single point on those. This sort of step hasn't been checked against measurements. Where 17 of our saddles' energies from the gas were set against experiments, mostly for small molecules on silicon and metals, r²SCAN+rVV10 was off by 0.38 eV on average (70% of their mean size), and too low in 16. On the same structures the error was 0.30 eV (55%) in rev-vdW-DF2, 0.28 eV (51%) in RPBE. These checks, and any counts of repeated searches, are from calculations in our DFT code, another code. On our DFT code's structures for 81 cases, VASP's barriers and energies differed from that code's by a mean 0.016 eV in r²SCAN+rVV10 (1.4% of their mean size), by 0.009 eV or less in HSE06-D3(BJ) and RPBE (under 1%), and by 0.031 eV in rev-vdW-DF2 (3%). In the 38 quickest of 64 cases that were repeated whole, r²SCAN+rVV10's values differed by a median 0.013 eV (1%). But three of those searches ended with another path or site, and had values up to fourfold, or 1.5 eV, apart. RPBE has no dispersion term, so can put a state that dispersion binds, as it does a large adsorbed molecule, far too high. The methods' agreement is therefore also counted without it."], "members": [{"member": "AlMe₂(OiPr) monomer", "note": "Its radical was aimed by rule, with no wider search.", "r²SCAN+rVV10": -0.19, "HSE06-D3(BJ)": -0.12, "rev-vdW-DF2": -0.24, "RPBE": 0.04}, {"member": "AlMe₃ monomer", "note": "Its radical was aimed by rule, with no wider search.", "r²SCAN+rVV10": -0.1, "HSE06-D3(BJ)": -0.08, "rev-vdW-DF2": -0.12, "RPBE": 0.02}], "agreement": {"margin": 0.03, "all methods but RPBE": {"on_each_member's_sign": {"agree": 2, "disagree": 0}, "on_each_pair's_order": {"agree": 1, "disagree": 0}}, "all methods": {"on_each_member's_sign": {"agree": 0, "disagree": 1, "too_close_to_tell": 1}, "on_each_pair's_order": {"agree": 0, "disagree": 0, "too_close_to_tell": 1}}, "HSE06-D3(BJ) against r²SCAN+rVV10": {"on_each_member's_sign": {"agree": 2, "disagree": 0}, "on_each_pair's_order": {"agree": 1, "disagree": 0}, "mean_difference": 0.045, "mean_absolute_difference_as_percent_of_the_mean_size": 31.0, "mean_absolute_difference_in_changes_between_members_as_percent_of_their_mean_size": 55.6}, "rev-vdW-DF2 against r²SCAN+rVV10": {"on_each_member's_sign": {"agree": 2, "disagree": 0}, "on_each_pair's_order": {"agree": 1, "disagree": 0}, "mean_difference": -0.035, "mean_absolute_difference_as_percent_of_the_mean_size": 24.1, "mean_absolute_difference_in_changes_between_members_as_percent_of_their_mean_size": 33.3}, "RPBE against r²SCAN+rVV10": {"on_each_member's_sign": {"agree": 0, "disagree": 1, "too_close_to_tell": 1}, "on_each_pair's_order": {"agree": 0, "disagree": 0, "too_close_to_tell": 1}, "mean_difference": 0.175, "mean_absolute_difference_as_percent_of_the_mean_size": 120.7, "mean_absolute_difference_in_changes_between_members_as_percent_of_their_mean_size": 122.2}}}, {"quantity": "the reaction energy, in eV", "methods_and_checks": ["Plane-wave PAW DFT on slabs in VASP 6.6.1, with no zero-point terms. A learned potential proposed the structures, r²SCAN+rVV10 converged them, and any other method is a single point on those. This sort of step hasn't been checked against measurements. Where 17 of our saddles' energies from the gas were set against experiments, mostly for small molecules on silicon and metals, r²SCAN+rVV10 was off by 0.38 eV on average (70% of their mean size), and too low in 16. On the same structures the error was 0.30 eV (55%) in rev-vdW-DF2, 0.28 eV (51%) in RPBE. These checks, and any counts of repeated searches, are from calculations in our DFT code, another code. On our DFT code's structures for 81 cases, VASP's barriers and energies differed from that code's by a mean 0.016 eV in r²SCAN+rVV10 (1.4% of their mean size), by 0.009 eV or less in HSE06-D3(BJ) and RPBE (under 1%), and by 0.031 eV in rev-vdW-DF2 (3%). In the 38 quickest of 64 cases that were repeated whole, r²SCAN+rVV10's values differed by a median 0.013 eV (1%). But three of those searches ended with another path or site, and had values up to fourfold, or 1.5 eV, apart. RPBE has no dispersion term, so can put a state that dispersion binds, as it does a large adsorbed molecule, far too high. The methods' agreement is therefore also counted without it."], "members": [{"member": "AlMe₂(OiPr) monomer", "note": "Its radical was aimed by rule, with no wider search.", "r²SCAN+rVV10": 0.69, "HSE06-D3(BJ)": 0.69, "rev-vdW-DF2": 0.67, "RPBE": 0.51}, {"member": "AlMe₂Cl monomer", "r²SCAN+rVV10": 0.72, "HSE06-D3(BJ)": 0.74, "rev-vdW-DF2": 0.71, "RPBE": 0.53}, {"member": "AlMe₃ monomer", "note": "Its radical was aimed by rule, with no wider search.", "r²SCAN+rVV10": 0.64, "HSE06-D3(BJ)": 0.65, "rev-vdW-DF2": 0.63, "RPBE": 0.47}], "agreement": {"margin": 0.03, "all methods but RPBE": {"on_each_member's_sign": {"agree": 3, "disagree": 0}, "on_each_pair's_order": {"agree": 2, "disagree": 0, "too_close_to_tell": 1}}, "all methods": {"on_each_member's_sign": {"agree": 3, "disagree": 0}, "on_each_pair's_order": {"agree": 2, "disagree": 0, "too_close_to_tell": 1}}, "HSE06-D3(BJ) against r²SCAN+rVV10": {"on_each_member's_sign": {"agree": 3, "disagree": 0}, "on_each_pair's_order": {"agree": 2, "disagree": 0, "too_close_to_tell": 1}, "mean_difference": 0.01, "mean_absolute_difference_as_percent_of_the_mean_size": 1.5, "mean_absolute_difference_in_changes_between_members_as_percent_of_their_mean_size": 25.0}, "rev-vdW-DF2 against r²SCAN+rVV10": {"on_each_member's_sign": {"agree": 3, "disagree": 0}, "on_each_pair's_order": {"agree": 2, "disagree": 0, "too_close_to_tell": 1}, "mean_difference": -0.0133, "mean_absolute_difference_as_percent_of_the_mean_size": 2.0, "mean_absolute_difference_in_changes_between_members_as_percent_of_their_mean_size": 12.5}, "RPBE against r²SCAN+rVV10": {"on_each_member's_sign": {"agree": 3, "disagree": 0}, "on_each_pair's_order": {"agree": 2, "disagree": 0, "too_close_to_tell": 1}, "mean_difference": -0.18, "mean_absolute_difference_as_percent_of_the_mean_size": 26.3, "mean_absolute_difference_in_changes_between_members_as_percent_of_their_mean_size": 25.0}}}]}